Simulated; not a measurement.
{"material": "amorphous SiO₂/largely crystalline HfO₂ with an oxide layer of Ga, at 3.6×10¹⁴ cations/cm²", "family": "thinner and thicker dipole layers between amorphous silica and largely crystalline hafnia", "design": {"dopant": "Ga", "codopant": null, "share": 50, "cations": 4}, "added_cations_1e14_per_cm2": {"Ga": 3.63}, "method": "Learned potentials made this structure. NEP89 quenched the two films, and PET-MAD relaxed them, and then, with every mass set to 25 u, melted the middle of the stack at 5000 K, held it at 3200 K for 4.5 ps, cooled it to 1400 K in 9 ps and then to 100 K, and relaxed it. r²SCAN at 500 eV (PAW, Γ point, dipole correction) then relaxed it for up to 12 steps, towards 0.12 eV/Å. Atoms tagged 0 stayed where the potentials put them, and those tagged 2 moved as one body. The undoped stacks' and crystalline oxides' values were calculated beforehand in the DFT code, with the same PAW files. A threshold shift is the vacuum step of a blank, which is the same stack with a layer of HfO₂, less this stack's. The blank's layer has as many cations as this one. What HSE06 adds to the blank is taken from a blank with eight. No cell was tested for whether bonds still join the silica to the hafnia.", "check_against_measurements": "At this dose the method failed its check. With La, Al and Y, mean shifts from the blank were 0.165 V off, where predicting no shift gives 0.166, though the three came out in the measured order. From the stack with no layer, which wasn't the check's zero, they were 0.05 V off. The measured values were interpolated or scaled from other doses, and the other elements and quantities are unchecked at this one. No measured shift was compared for Ga.", "limits": "There is no silicon channel, gate metal or fixed charge, and the layer was put at the interface by hand. The potentials have no explicit long-range electrostatics. PET-MAD's energies favour large dipoles more than r²SCAN's do, so it probably exaggerates differences between layers. The slab's free faces can set its gap. The melt's height is fixed by an assumed volume for each oxide, which the added thickness mostly repeats.", "note": "This is one small glass. Its step scatters from glass to glass by 0.6 to 1.2 V, depending on the layer, so only the mean of many is a prediction. A state's shares are as the DFT code divides it among the atoms, and another division would give other shares.", "zero_of_the_shifts": "The blank only adds HfO₂ to HfO₂, which should shift nothing, yet its vacuum step lies 0.21 ± 0.05 V from that of the stack with no layer, for an unknown cause. So the zero of these shifts is unsure by about that much, and those from the blank were mostly more negative than the measured ones.", "threshold_shift_of_all_cells_V": {"mean": 0.1, "standard_error": 0.074, "cells": 126, "mean_from_the_stack_with_no_layer": 0.311}, "r2SCAN": {"vacuum_step_hafnia_less_silica_eV": 0.392, "slab_gap_eV": 3.325, "highest_filled_state_shares": {"O": 0.95, "Si": 0.0, "Hf": 0.05, "Ga": 0.0}, "lowest_empty_state_shares": {"O": 0.62, "Si": 0.35, "Hf": 0.0, "Ga": 0.02}, "threshold_shift_V": -0.905, "largest_force_left_eV_per_angstrom": 4.334, "dopants": {"Ga": {"effective_coordination_number": 3.53, "oxygen_bond_angstrom": 1.83, "share_of_its_oxygens_on_Si": 0.38, "share_of_its_oxygens_on_Hf": 0.62}}, "Si_O_Si_bridges": 40, "oxygens_on_one_Si": 15, "O_O_bonds": 0}, "structure_from_the_learned_potentials": {"cell_angstrom": [10.5, 10.5, 28.0], "elements": "O O O Si O O Si O O Si Si Si O O Si Si O Si O Si O Si Si Si O O Si O Si O O O Si Si O O Si O O Si O O Si O O O O O O O O O O Si O Si Si O O Si O O O O O O O O Si O O O O Hf Hf O O O O O O O O Hf Hf O O Hf O O O Hf O O O O Hf Hf O O O O Hf O Hf O O O Hf O Hf Hf O O O O O Hf Hf Hf O O O Hf Hf O O Hf O Hf O O O Hf O Hf O O O O Hf O Hf O O O O Ga Ga O Ga O O Ga", "tags": "0110111100111100010000100000110111010111101111010000110011100111100010102121122122212112121111111122221112222122121112211221221112222211211222111111111111", "positions_angstrom": [[9.99, 1.163, 5.545], [6.872, 1.257, 11.065], [6.837, 7.654, 12.899], [6.334, 0.602, 7.335], [10.356, 8.266, 9.459], [9.724, 4.326, 12.191], [6.641, 1.598, 12.647], [0.94, 9.858, 11.113], [8.33, 4.993, 8.038], [7.31, 4.896, 9.302], [1.083, 2.335, 9.079], [4.834, 8.571, 10.217], [9.509, 7.949, 11.834], [0.354, 2.842, 10.388], [10.016, 8.405, 7.926], [2.273, 7.023, 7.155], [2.165, 5.665, 6.257], [6.326, 4.336, 13.818], [5.89, 4.426, 8.621], [10.462, 2.546, 6.334], [2.137, 4.033, 8.327], [7.879, 7.685, 6.112], [2.662, 4.682, 12.606], [8.198, 4.75, 6.421], [9.816, 9.944, 7.425], [5.176, 10.099, 6.783], [4.969, 8.501, 7.005], [7.59, 0.715, 6.317], [3.618, 1.839, 13.017], [7.23, 6.232, 10.196], [8.616, 7.689, 7.55], [3.685, 3.406, 12.57], [9.817, 4.126, 10.623], [10.044, 9.076, 10.819], [2.608, 6.528, 8.68], [6.812, 3.196, 12.749], [9.007, 10.452, 6.1], [2.834, 6.094, 13.316], [2.459, 4.963, 10.962], [7.262, 10.427, 10.277], [2.705, 1.049, 11.94], [3.49, 7.952, 6.561], [5.307, 7.102, 12.896], [7.679, 4.937, 14.435], [8.829, 10.118, 10.531], [4.302, 0.672, 17.709], [8.546, 9.016, 5.348], [8.297, 3.85, 10.122], [6.987, 0.029, 8.7], [0.841, 7.789, 7.205], [8.214, 6.169, 5.578], [1.482, 3.083, 5.974], [4.633, 7.439, 11.371], [2.774, 0.524, 18.289], [6.249, 7.796, 6.267], [5.566, 3.624, 7.223], [1.839, 5.338, 9.541], [5.47, 5.474, 13.02], [2.053, 1.113, 9.382], [2.477, 4.132, 6.742], [10.492, 2.224, 7.917], [5.097, 1.206, 12.99], [6.281, 9.199, 10.688], [3.55, 9.613, 10.3], [4.545, 7.791, 14.138], [5.664, 2.043, 7.535], [4.088, 3.887, 6.594], [4.992, 8.235, 8.594], [2.332, 0.093, 10.721], [6.736, 4.058, 6.174], [0.211, 5.269, 9.739], [9.41, 3.754, 5.991], [3.578, 0.485, 20.638], [6.365, 0.5, 18.162], [2.165, 5.741, 21.123], [9.87, 10.04, 15.503], [9.101, 6.984, 16.881], [8.786, 2.243, 22.602], [8.788, 9.239, 22.604], [1.029, 6.329, 15.607], [1.05, 0.492, 20.837], [6.301, 3.993, 20.838], [0.728, 9.242, 22.65], [2.679, 7.514, 14.802], [10.082, 0.491, 22.23], [5.385, 3.563, 14.914], [0.016, 8.782, 18.304], [2.166, 9.241, 21.123], [3.1, 1.58, 14.551], [8.787, 5.743, 22.605], [1.897, 9.185, 14.292], [6.368, 4.41, 18.291], [2.491, 2.086, 18.972], [7.6, 0.745, 13.596], [7.374, 5.92, 19.125], [0.237, 1.518, 13.762], [3.754, 7.538, 18.538], [7.952, 10.434, 15.411], [8.83, 7.486, 20.645], [3.536, 9.239, 22.596], [8.83, 0.487, 20.647], [0.728, 2.242, 22.651], [1.101, 0.31, 15.065], [5.417, 8.43, 18.145], [0.57, 6.967, 17.591], [6.302, 0.494, 20.837], [3.577, 3.989, 20.64], [1.049, 3.991, 20.835], [4.83, 7.491, 22.224], [10.179, 1.926, 18.84], [7.418, 9.243, 21.13], [2.164, 2.243, 21.122], [7.654, 9.443, 18.968], [5.976, 2.242, 22.651], [4.567, 5.604, 18.538], [6.824, 2.204, 19.055], [2.627, 9.492, 18.975], [4.829, 0.491, 22.223], [10.082, 3.991, 22.229], [9.579, 0.025, 18.665], [4.774, 3.26, 17.672], [1.051, 7.491, 20.837], [6.303, 7.493, 20.839], [3.087, 4.102, 18.407], [4.83, 3.991, 22.224], [5.976, 5.741, 22.652], [10.391, 4.987, 17.83], [8.646, 5.145, 16.157], [6.702, 5.794, 16.769], [7.416, 2.243, 21.129], [3.535, 2.24, 22.593], [3.537, 5.743, 22.594], [0.73, 5.74, 22.649], [10.082, 7.491, 22.229], [7.17, 8.814, 16.103], [7.231, 7.598, 17.673], [3.579, 7.487, 20.638], [8.13, 3.744, 17.492], [2.573, 3.823, 16.489], [8.827, 3.99, 20.647], [7.417, 5.742, 21.131], [5.976, 9.244, 22.651], [4.521, 2.176, 15.989], [8.284, 0.66, 17.297], [2.081, 5.942, 18.911], [6.165, 1.057, 16.138], [1.497, 4.053, 13.576], [1.279, 4.515, 15.444], [10.282, 3.211, 13.519], [1.787, 0.552, 16.971], [9.582, 3.596, 18.726], [10.051, 3.883, 15.249], [2.649, 7.66, 16.874], [7.888, 7.209, 11.569]]}, "structure_after_r2SCAN": {"cell_angstrom": [10.5, 10.5, 28.0], "elements": "O O O Si O O Si O O Si Si Si O O Si Si O Si O Si O Si Si Si O O Si O Si O O O Si Si O O Si O O Si O O Si O O O O O O O O O O Si O Si Si O O Si O O O O O O O O Si O O O O Hf Hf O O O O O O O O Hf Hf O O Hf O O O Hf O O O O Hf Hf O O O O Hf O Hf O O O Hf O Hf Hf O O O O O Hf Hf Hf O O O Hf Hf O O Hf O Hf O O O Hf O Hf O O O O Hf O Hf O O O O Ga Ga O Ga O O Ga", "tags": "0110111100111100010000100000110111010111101111010000110011100111100010102121122122212112121111111122221112222122121112211221221112222211211222111111111111", "positions_angstrom": [[9.99, 1.163, 5.545], [7.1, 1.424, 10.876], [6.842, 7.941, 12.652], [6.334, 0.602, 7.335], [10.356, 8.326, 9.465], [9.636, 4.451, 11.993], [6.755, 1.942, 12.359], [0.687, 9.954, 11.169], [8.33, 4.993, 8.038], [7.31, 4.896, 9.302], [1.078, 2.368, 9.068], [4.629, 8.708, 10.116], [9.574, 7.764, 11.87], [0.376, 2.934, 10.359], [10.016, 8.405, 7.926], [2.273, 7.023, 7.155], [2.165, 5.665, 6.257], [6.403, 4.664, 13.444], [5.89, 4.426, 8.621], [10.462, 2.546, 6.334], [2.137, 4.033, 8.327], [7.879, 7.685, 6.112], [2.667, 4.798, 12.458], [8.198, 4.75, 6.421], [9.816, 9.944, 7.425], [5.176, 10.099, 6.783], [4.969, 8.501, 7.005], [7.59, 0.715, 6.317], [3.695, 1.928, 12.727], [7.388, 6.058, 10.385], [8.616, 7.689, 7.55], [3.695, 3.52, 12.365], [9.764, 4.174, 10.442], [9.892, 8.96, 10.899], [2.608, 6.528, 8.68], [6.77, 3.558, 12.309], [9.007, 10.452, 6.1], [2.819, 6.236, 13.11], [2.413, 5.016, 10.849], [7.136, 10.438, 10.289], [2.812, 1.022, 11.734], [3.49, 7.952, 6.561], [5.349, 7.402, 12.698], [7.846, 5.391, 13.761], [8.535, 9.799, 10.649], [4.41, 1.116, 17.36], [8.546, 9.016, 5.348], [8.321, 3.694, 9.937], [6.987, 0.029, 8.7], [0.841, 7.789, 7.205], [8.214, 6.169, 5.578], [1.482, 3.083, 5.974], [4.588, 7.557, 11.213], [2.899, 0.951, 17.948], [6.249, 7.796, 6.267], [5.566, 3.624, 7.223], [1.77, 5.368, 9.467], [5.448, 5.775, 12.854], [1.926, 1.072, 9.338], [2.477, 4.132, 6.742], [10.492, 2.224, 7.917], [5.235, 1.464, 12.721], [5.774, 9.71, 10.631], [3.168, 9.448, 10.111], [4.481, 8.086, 13.878], [5.664, 2.043, 7.535], [4.088, 3.887, 6.594], [4.992, 8.235, 8.594], [2.125, 0.035, 10.656], [6.736, 4.058, 6.174], [0.16, 5.304, 9.569], [9.41, 3.754, 5.991], [3.686, 0.921, 20.16], [6.415, 0.922, 17.871], [2.273, 6.178, 20.644], [9.981, 10.529, 15.764], [9.182, 7.312, 16.526], [8.894, 2.679, 22.124], [8.896, 9.675, 22.125], [0.936, 6.633, 15.194], [1.158, 0.928, 20.359], [6.409, 4.43, 20.36], [0.836, 9.679, 22.171], [2.598, 7.782, 14.411], [10.19, 0.928, 21.751], [5.704, 3.872, 14.651], [0.145, 9.123, 17.916], [2.274, 9.678, 20.645], [3.197, 1.717, 14.264], [8.895, 6.18, 22.126], [1.754, 9.45, 13.942], [6.454, 4.802, 17.853], [2.6, 2.534, 18.54], [7.805, 1.327, 13.369], [7.416, 6.361, 18.641], [0.201, 1.598, 13.409], [3.832, 7.954, 18.073], [8.071, 10.918, 15.143], [8.937, 7.922, 20.167], [3.644, 9.676, 22.118], [8.938, 0.924, 20.168], [0.835, 2.679, 22.172], [1.134, 0.576, 14.815], [5.479, 8.834, 17.61], [0.658, 7.355, 17.203], [6.41, 0.93, 20.359], [3.684, 4.425, 20.161], [1.156, 4.428, 20.356], [4.937, 7.928, 21.746], [10.322, 2.29, 18.316], [7.526, 9.679, 20.652], [2.272, 2.679, 20.644], [7.749, 9.824, 18.488], [6.083, 2.678, 22.173], [4.656, 6.036, 18.03], [6.859, 2.706, 18.62], [2.763, 9.884, 18.532], [4.937, 0.927, 21.745], [10.19, 4.428, 21.75], [9.71, 0.424, 18.035], [4.853, 3.667, 17.241], [1.159, 7.927, 20.358], [6.411, 7.93, 20.361], [3.18, 4.524, 17.961], [4.937, 4.428, 21.745], [6.084, 6.178, 22.173], [10.562, 5.276, 17.298], [8.73, 5.562, 15.716], [6.823, 6.166, 16.232], [7.524, 2.679, 20.651], [3.642, 2.676, 22.115], [3.644, 6.179, 22.116], [0.837, 6.177, 22.171], [10.19, 7.927, 21.75], [7.411, 9.184, 15.614], [7.301, 8.013, 17.203], [3.686, 7.924, 20.16], [8.225, 4.2, 17.079], [2.658, 4.166, 16.065], [8.935, 4.426, 20.168], [7.525, 6.179, 20.653], [6.084, 9.68, 22.172], [4.63, 2.489, 15.615], [8.2, 1.243, 16.98], [2.165, 6.353, 18.462], [6.182, 1.298, 15.748], [1.501, 4.175, 13.398], [1.195, 4.799, 15.227], [10.348, 3.324, 13.276], [1.936, 0.959, 16.641], [9.698, 3.95, 18.25], [9.985, 4.09, 14.922], [2.647, 7.993, 16.442], [7.95, 6.894, 11.967]]}, "run_times": ["melt and quench of 2 cells with the learned potential PET-MAD, 64 runs (154 atoms): 1,950 to 4,652 s each on 4 vCPUs (AMD EPYC, Intel Xeon).", "r²SCAN relaxation, 128 runs (154 atoms): 86 to 663 s each on 16 vCPUs (AMD EPYC, Intel Xeon).", "HSE06 single point, 4 runs (154 atoms): 330 to 685 s each on 16 vCPUs (AMD EPYC, Intel Xeon)."]}